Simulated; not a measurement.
{"formula": "WO3N2H4", "space_group": "P3_221", "property": "orbital make-up of the electronic states", "method": {"name": "r²SCAN+U+rVV10 (U = 3 eV on W), with Löwdin's projections of the states", "program": "our DFT code", "known_error": "In our tests on eleven compounds of Cr to Ni, VASP's U, which acts on other orbitals than our DFT code's, gave the d states 1 to 9 points more of the valence edge, in one made the lowest empty state another band's, and moved the d states' centre up by up to 0.4 eV and the anion's p down by up to 0.6 in the five where those were compared, while another choice of orbitals often changes a share by 10 to 60% of itself."}, "notes": ["Our DFT code projects the states on free atoms' orbitals, made orthogonal by Löwdin's method, and our own script averages over energy, so counts and shares are approximate.", "A shell's centre is the mean energy of the middle 80% of its filled states, over all its element's atoms, and its marks are the means around their 10% and 90% points. Its count includes its share of the bonds, so a formally empty shell has one too.", "What a shell has below the lowest energy that is counted, as in the 2s bands of N, O and F, is left out, so its count can be short.", "Energies are from the valence-band top, and states are counted down to −12 eV. A shell may have gaps between its marks, so its centre is a mean and needn't be a level. Weight in a distant band can pull a mark far out, and the centre too.", "The U lowers the filled states of the shell that it acts on and raises the empty ones, so these figures depend on its size.", "The shares of the highest filled and the lowest empty state are means over any states that are degenerate with them. Those within 0.3 eV can differ, since a flatter band nearby can outweigh that state.", "The rest of the states lies in shells that aren't named, such as most elements' outer s, or in no orbital, as between the atoms. Most metals' empty p shells aren't projected on, so their neighbours' counts and shares take in part of that weight.", "These states are calculated without spin–orbit coupling, which would split W 5d.", "The remaining notes are on the crystal's structure and ground state.", "In our tests on oxides, the gap in r²SCAN with a U missed measured ones by 0.5 eV on average, and was about as often too wide as too narrow.", "With spin–orbit coupling a gap in r²SCAN+U+rVV10 is usually too narrow, so it needn't be nearer the real one than the gap without."], "structure": {"cell": {"a": 5.749, "c": 9.195}, "sites": [["W", "3a", 0.1915, 0, "2/3"], ["O", "3b", 0.7995, 0, "1/6"], ["O", "6c", 0.2378, 0.4936, 0.2527], ["N", "6c", 0.006, 0.2567, 0.7547], ["H", "6c", 0.1242, 0.4512, 0.7199], ["H", "6c", 0.184, 0.3883, 0.9457]], "relaxed_in": "r²SCAN+U+rVV10 (U = 3 eV on W)", "starting_structure": "a measured one from the Crystallography Open Database"}, "values": {"filled_shells": {"W 5d": {"electrons_per_atom": 3.1, "centre_eV": -3.77, "lower_mark_eV": -5.8, "upper_mark_eV": -2.4}, "O 2p": {"electrons_per_atom": 4.8, "centre_eV": -2.35, "lower_mark_eV": -4.8, "upper_mark_eV": -0.7}, "N 2p": {"electrons_per_atom": 3.8, "centre_eV": -5.09, "lower_mark_eV": -7.9, "upper_mark_eV": -0.8}, "H 1s": {"electrons_per_atom": 0.4, "centre_eV": -6.15, "lower_mark_eV": -8.0, "upper_mark_eV": -2.8}}, "shares_within_0.3_eV_of_the_valence_band_top_percent": {"N 2p": 47, "O 2p": 44, "H 1s": 3, "W 5d": 1, "the rest": 6}, "shares_within_0.3_eV_of_the_conduction_band_bottom_percent": {"W 5d": 67, "O 2p": 26, "N 2p": 1, "H 1s": 1, "the rest": 4}, "shares_of_the_highest_filled_state_percent": {"N 2p": 51, "O 2p": 40, "H 1s": 3, "W 5d": 1, "the rest": 6}, "shares_of_the_lowest_empty_state_percent": {"W 5d": 68, "O 2p": 25, "N 2p": 2, "H 1s": 1, "the rest": 4}}, "ground_state": {"method": "r²SCAN+U+rVV10", "program": "our DFT code", "energy_above_hull_meV_per_atom": 101, "magnetic_order": "none"}, "run_times": {"this_property": ["Our DFT code, r²SCAN+U+rVV10 single point with density of states (30 atoms, 75 k-points, 726-point k-mesh for the density of states): 28 s on 16 vCPUs (AMD EPYC)."]}}